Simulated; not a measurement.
{"formula": "YAu3Zn3", "space_group": "R-3", "property": "electric field gradients and quadrupole couplings", "method": {"name": "r²SCAN", "program": "dft", "known_error": "These runs use's own PAW data, which differ from the ground state's."}, "notes": ["The gradients are for atoms at rest. Vzz is the tensor's principal value of largest size. A coupling is the size of eQVzz/h, for the isotope's tabulated quadrupole moment Q (Stone, IAEA, INDC(NDS)-0833, 2021).", "Spin–orbit coupling is left out, which can move the gradients at and beside Au. In our tests it moved some heavy elements' by next to nothing, and Bi's in Bi₂Se₃ by over half."], "caution": "Some of these results are doubtful; see the notes after them.", "structure": {"cell": {"a": 6.94, "c": 18.625}, "sites": [["Y", "6c", 0, 0, 0.1616], ["Au", "18f", 0.0036, 0.243, 0.5691], ["Zn", "18f", 0.0196, 0.4176, 0.374]], "relaxed_in": "r²SCAN", "starting_structure": "a calculated one from the Alexandria database"}, "values": {"sites": {"Y": {"Vzz_1e21_V_per_m2": 3.67, "asymmetry": 0.0}, "Au": {"Vzz_1e21_V_per_m2": 16.2, "asymmetry": 0.04, "Vzz_axis": "at 33° to its shortest bond (to Zn)", "isotope": "197Au", "quadrupole_coupling_size_MHz": 214, "highest_NQR_line_MHz": 107}, "Zn": {"Vzz_1e21_V_per_m2": 5.54, "asymmetry": 0.24, "isotope": "67Zn", "quadrupole_coupling_size_MHz": 16.3, "highest_NQR_line_MHz": 4.85}}}, "ground_state": {"method": "r²SCAN", "program": "dft", "energy_above_hull_meV_per_atom": 74, "magnetic_order": "none"}, "notes_on_the_results": {"notes": ["Among the atoms of Au, Vzz lies along 3 different directions.", "By Löwdin's projections in the DFT code, Au's d orbitals hold 9.70 electrons, and dxy + dx²−y² − (dxz + dyz)/2 − dz² is −0.01, with z along the axis of Vzz. These counts move charge from anions to cations, so they compare only between sites with like neighbours, and to about 0.03 electron. A positive imbalance makes Vzz more positive, but uneven p orbitals, which aren't counted, often outweigh it.", "The gradient at Au is less sure than the known error says. Those of linear gold(I) were 11 to 38% too small, and those of square-planar gold(III) up to 1.9 mm/s off, most of all where the measured one is near zero.", "At Y and Zn, a coarser mesh of k-points may change the gradient by up to a quarter, or by 0.04 × 10²¹ V/m² where it is small."]}, "run_times": {"this_property": ["r²SCAN single point with electric field gradients (14 atoms, 9×9×9 k-mesh): 91 s on 4 vCPUs (Intel Xeon).", "r²SCAN single point with electric field gradients on a coarser k-mesh as a check (14 atoms, 7×7×7 k-mesh): 24 s on 4 vCPUs (Intel Xeon).", "r²SCAN single point (14 atoms, 7×7×7 k-mesh): 10 s on 16 vCPUs (AMD EPYC).", "Together these used 10 vCPU-minutes."]}}